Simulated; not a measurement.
{"formula": "Hf3Fe2In", "space_group": "P4/mmm", "property": "plasma frequency and Fermi velocity", "method": {"name": "r²SCAN", "program": "The DFT code and BoltzTraP2 26.3.1", "known_error": "In our tests on 28 metals, its plasma frequencies missed the measured ones by 13% in the median and were mostly too high, most of all in the magnets Fe and FeSn, at 1.7 and 2.6 times the measured."}, "notes": ["BoltzTraP2 interpolated the bands from 462 irreducible k-points. The sums over the Fermi surface are at 300 K, without spin–orbit coupling. The plasma frequency is Drude's, unscreened. All electrons are taken to have one mean free path λ, which isn't calculated. Correlations that make electrons heavier are left out.", "These are the figures of the magnetic order that is given, and can change much with that order.", "The remaining notes are on the crystal's structure and ground state.", "r²SCAN puts the magnetic metals Cr, Fe and Co too low in energy beside many of their compounds, so one that has been made can seem unstable, most of all where that element is among its competing phases.", "r²SCAN can give a metal moments that are too large, or that the real one lacks, and can choose the wrong order."], "values": {"plasma_frequency_eV": 3.82, "rms_fermi_velocity_1e5_m_per_s": 4.24, "resistivity_times_mean_free_path_1e-16_ohm_m2": 15.4, "lowest_plasma_frequency_eV": 3.21, "highest_plasma_frequency_eV": 4.09, "resistivity_times_mean_free_path_along_best_axis_1e-16_ohm_m2": 13.3, "resistivity_times_mean_free_path_along_worst_axis_1e-16_ohm_m2": 22.5, "spin_polarisation_of_current_percent": 50}, "structure": {"cell": {"a": 3.232, "c": 10.276}, "sites": [["Hf", "1a", 0, 0, 0], ["Hf", "2g", 0, 0, 0.2981], ["Fe", "2h", 0.5, 0.5, 0.1599], ["In", "1d", 0.5, 0.5, 0.5]], "relaxed_in": "r²SCAN", "starting_structure": "a calculated one from the Alexandria database"}, "ground_state": {"method": "r²SCAN", "program": "dft", "energy_above_hull_meV_per_atom": 70, "magnetic_order": "ferromagnetic"}, "notes_on_the_results": {"notes": ["The plasma frequency is 4.09 eV in the ab plane and 3.21 along c, with a root mean square of 3.82.", "The resistivity times λ is 13.3 × 10⁻¹⁶ Ω m² in the ab plane and 22.5 along c, with a harmonic mean of 15.4.", "The mean plasma frequency is 3.31 eV for the majority spin and 1.92 eV for the minority spin, which add in squares. In these sums the two spins have 0.30 and 0.26 states per eV and atom, with root-mean-square velocities of 5.02 and 3.12 × 10⁵ m/s. With one relaxation time, the current's spin polarisation is 50%, in favour of the majority spin."]}, "run_times": {"this_property": ["r²SCAN single point with band energies, 5 runs (6 atoms, 968 k-points, spin-polarised): from 19 s (bands at 84 k-points) to 24 s (bands at 320 k-points) on 16 vCPUs (AMD EPYC), summing to 1.8 min.", "BoltzTraP2, band interpolation and Boltzmann transport, 3 runs (6 atoms, 12 bands): from 10 s (84 irreducible k-points) to 14 s (462 irreducible k-points) on 4 vCPUs (Intel Xeon), summing to 35 s.", "Together these used 31 vCPU-minutes."]}}